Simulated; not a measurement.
{"formula": "KCo2Cr3S8", "space_group": "C2/m", "property": "Bader charges", "method": {"name": "r²SCAN, with Bader's analysis of the density", "program": "our DFT code", "known_error": "In our tests on over 100 crystals, our DFT code's and VASP's mean charges of an element differed by 0.01 e in the median, and by about 0.3 e at most, in perchlorates, where our DFT code's match a calculation with all the electrons."}, "notes": ["Sites are numbered by element in the order of the structure's list, and are given only where an element's atoms differ by 0.05 e or more.", "A Bader charge is not an oxidation state: in a salt it's usually smaller, and in an alloy it also counts how the atoms share the space.", "Our own script averages the atoms' charges, and gives any maximum of the density on a bond between two like atoms of a non-metal or metalloid to those atoms.", "The remaining notes are on the crystal's structure and ground state.", "r²SCAN can choose the wrong magnetic order, or give one to a crystal that really has none."], "caution": "The crystal's structure or ground state is in some doubt; see the notes after the results.", "values": {"mean_charges_e": {"K": 0.84, "Co": 0.8, "Cr": 1.39, "S": -0.83}, "charges_of_unlike_sites_e": {"S1": -0.92, "S2": -0.91, "S3": -0.5, "S4": -0.98}, "mean_basin_volumes_Å3": {"K": 20.5, "Co": 9.3, "Cr": 9.4, "S": 22.0}}, "structure": {"cell": {"a": 17.839, "b": 3.385, "c": 8.34, "beta": 105.09}, "sites": [["K", "2a", 0, 0, 0], ["Co", "4i", 0.2057, 0, 0.8321], ["Cr", "2d", 0, 0.5, 0.5], ["Cr", "4i", 0.1579, 0, 0.4761], ["S", "4i", 0.0785, 0, 0.6625], ["S", "4i", 0.2608, 0, 0.3357], ["S", "4i", 0.32, 0, 0.0145], ["S", "4i", 0.4158, 0, 0.6836]], "relaxed_in": "r²SCAN", "starting_structure": "a calculated one, made by putting other elements into a structure from the Materials Project or the Crystallography Open Database and relaxing it with the learned potential PET-OMat"}, "ground_state": {"method": "r²SCAN", "program": "our DFT code", "energy_above_hull_meV_per_atom": 26, "magnetic_order": "antiferromagnetic"}, "notes_on_the_results": {"notes": ["The remaining notes are on the crystal's structure and ground state.", "In its magnetic order, a distortion shifts atoms by up to 0.05 Å, which is averaged out in the structure that is given.", "Without a U, the gap in r²SCAN of a compound with moments on an open d shell can be several times too narrow."]}, "run_times": {"this_property": ["Our DFT code, r²SCAN single point with Bader charges (28 atoms, 96 k-points, spin-polarised): 2.9 min on 16 vCPUs (Intel Xeon)."]}}